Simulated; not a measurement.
{"formula": "Pd5Se", "space_group": "C2/m", "property": "shifts of the vibrations at Γ with pressure", "method": {"name": "harmonic modes at Γ, from force constants by perturbation theory in r²SCAN, in cells with 2% less and more volume, with the shape and atoms relaxed", "program": "The DFT code, with our own scripts for the modes and their slopes", "known_error": "In our only test on a metal, Sb, the slope was nearly twice the measured one, while in 14 insulators without moments, half of 62 measured slopes, all under 10 cm⁻¹ per GPa, were met within 0.4."}, "notes": ["A Grüneisen parameter is −d ln ν/d ln V, and a slope is that times the frequency over the bulk modulus, both at zero pressure and 0 K.", "A line whose frequency is imaginary or zero is given no shift.", "In our tests, two codes' Grüneisen parameters differed by up to 0.15 for lines above 170 cm⁻¹, and mostly by up to 0.4 for those from 90 to 150, and none under 90 was compared. For a line near 90 cm⁻¹ that pressure softens fast, they were −5.9 and −4.4.", "In our tests on 20 non-magnetic metals in r²SCAN, 1.5 times the k-points along each axis changed the highest line's Grüneisen parameter by 3% or less in 18, and by 10 and 14% in the other two.", "The cell's angles change too, so the axes' changes needn't add up to the volume's.", "A negative frequency is an imaginary one.", "The k-points can move a metal's low modes far: in our tests a denser mesh raised one by half in one metal, and made a large imaginary one real in another.", "Wavevectors q are in the reciprocal axes of the conventional cell."], "caution": "Some of these results are doubtful; see the notes after them.", "values": {"highest_mode_slope_cm-1_per_GPa": 2.8, "highest_mode_gruneisen_parameter": 2.07, "least_gruneisen_parameter_of_modes_from_50_cm-1": 1.7, "modes": [{"frequency_cm-1": -18, "symmetry": "Bu", "allowed_in": "infrared", "gruneisen_parameter": null, "slope_cm-1_per_GPa": null, "kinetic_energy_and_motion": "Se 57%, Pd 43%; stretches Pd–Se"}, {"frequency_cm-1": 75, "symmetry": "Bu", "allowed_in": "infrared", "gruneisen_parameter": 1.7, "slope_cm-1_per_GPa": 0.8, "kinetic_energy_and_motion": "Pd 76%, Se 24%"}, {"frequency_cm-1": 75, "symmetry": "Au", "allowed_in": "infrared", "gruneisen_parameter": 1.7, "slope_cm-1_per_GPa": 0.8, "kinetic_energy_and_motion": "Pd 53%, Se 47%"}, {"frequency_cm-1": 90, "symmetry": "Ag", "allowed_in": "Raman", "gruneisen_parameter": 3.0, "slope_cm-1_per_GPa": 1.7, "kinetic_energy_and_motion": "Pd 100%"}, {"frequency_cm-1": 98, "symmetry": "Bg", "allowed_in": "Raman", "gruneisen_parameter": 4.2, "slope_cm-1_per_GPa": 2.6, "kinetic_energy_and_motion": "Pd 100%"}, {"frequency_cm-1": 111, "symmetry": "Au", "allowed_in": "infrared", "gruneisen_parameter": 4.4, "slope_cm-1_per_GPa": 3.1, "kinetic_energy_and_motion": "Pd 60%, Se 40%; stretches Pd–Se"}, {"frequency_cm-1": 117, "symmetry": "Ag", "allowed_in": "Raman", "gruneisen_parameter": 1.8, "slope_cm-1_per_GPa": 1.4, "kinetic_energy_and_motion": "Pd 100%"}, {"frequency_cm-1": 126, "symmetry": "Bu", "allowed_in": "infrared", "gruneisen_parameter": 2.9, "slope_cm-1_per_GPa": 2.4, "kinetic_energy_and_motion": "Pd 79%, Se 21%"}, {"frequency_cm-1": 132, "symmetry": "Bu", "allowed_in": "infrared", "gruneisen_parameter": 2.8, "slope_cm-1_per_GPa": 2.4, "kinetic_energy_and_motion": "Pd 92%"}, {"frequency_cm-1": 155, "symmetry": "Au", "allowed_in": "infrared", "gruneisen_parameter": 3.1, "slope_cm-1_per_GPa": 3.1, "kinetic_energy_and_motion": "Pd 100%"}, {"frequency_cm-1": 161, "symmetry": "Ag", "allowed_in": "Raman", "gruneisen_parameter": 2.7, "slope_cm-1_per_GPa": 2.8, "kinetic_energy_and_motion": "Pd 100%"}, {"frequency_cm-1": 177, "symmetry": "Bu", "allowed_in": "infrared", "gruneisen_parameter": 2.57, "slope_cm-1_per_GPa": 2.9, "kinetic_energy_and_motion": "Pd 81%, Se 19%"}, {"frequency_cm-1": 182, "symmetry": "Bg", "allowed_in": "Raman", "gruneisen_parameter": 2.53, "slope_cm-1_per_GPa": 2.9, "kinetic_energy_and_motion": "Pd 100%"}, {"frequency_cm-1": 200, "symmetry": "Ag", "allowed_in": "Raman", "gruneisen_parameter": 2.42, "slope_cm-1_per_GPa": 3.1, "kinetic_energy_and_motion": "Pd 100%"}, {"frequency_cm-1": 210, "symmetry": "Bu", "allowed_in": "infrared", "gruneisen_parameter": 2.07, "slope_cm-1_per_GPa": 2.8, "kinetic_energy_and_motion": "Pd 55%, Se 45%; stretches Pd–Se"}], "bulk_modulus_GPa": 156, "percent_change_of_axes_for_1_percent_of_volume": {"a": 0.3, "b": 0.31, "c": 0.32}}, "structure": {"cell": {"a": 9.22, "b": 4.381, "c": 5.435, "beta": 122.8}, "sites": [["Pd", "2a", 0, 0, 0], ["Pd", "4i", 0.3076, 0, 0.6737], ["Pd", "4i", 0.3586, 0, 0.2065], ["Se", "2c", 0, 0, 0.5]], "relaxed_in": "r²SCAN", "starting_structure": "a calculated one from the Alexandria database"}, "ground_state": {"method": "r²SCAN", "program": "dft", "energy_above_hull_meV_per_atom": 48, "magnetic_order": "none"}, "notes_on_the_results": {"notes": ["If it's really a metal, free electrons largely hide the infrared lines.", "The lowest frequency is too near zero to tell whether the crystal would distort, since for such a vibration a real one under 20 cm⁻¹ can't be told from an imaginary one.", "Its harmonic spectrum, by frozen waves, has a mode of 47i cm⁻¹ at q = (1/2, 1/2, 0), so the crystal may distort at 0 K, and all of this is for the undistorted structure."]}, "run_times": {"this_property": ["r²SCAN relaxation in a fixed cell, 9 runs (6 atoms, 972 k-points): from 14 s (2 steps) to 28 s (3 steps) on 16 vCPUs (Intel Xeon), summing to 2.9 min.", "r²SCAN DFPT Γ-point phonons with their ground state, 3 runs (6 atoms, 972 k-points): 17 to 28 min each on 16 vCPUs (Intel Xeon), summing to 64 min.", "Together these used 18 vCPU-hours."]}}